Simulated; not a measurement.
{"formula": "Ba3MgTa2O9", "space_group": "P-3m1", "property": "an insulator's quasiparticle gap, with spin–orbit coupling", "method": {"name": "G₀W₀ with spin–orbit coupling, starting from the crystal as relaxed in r²SCAN", "program": "dft", "run_in": "G₀W₀ with spin–orbit coupling", "as_run": ["G₀W₀ from r²SCAN, by the DFT code, on the structure that r²SCAN relaxed in the DFT code, with the screening's full dependence on frequency and without phonons. Each band edge is then moved as spin–orbit coupling moves it in r²SCAN."], "by_quantity": ["band gap, least direct gap: G₀W₀ from r²SCAN, plus r²SCAN's shift by spin–orbit coupling"], "in_general": "One step of many-body perturbation theory corrects the band edges, usually r²SCAN's. With elements beyond Ni, each then moves as spin–orbit coupling moves it in r²SCAN. Excitons and phonons are left out. On 23 heavy-atom crystals it missed measured gaps by 0.2 eV on average and 0.9 at worst, mostly too wide. Beyond those, CsF's was 0.8 too narrow. Copper's filled d levels make gaps about 1 eV too narrow, probably partly because our basis is incomplete. The DFT code calculates the quasiparticle levels, and r²SCAN's with and without the coupling. Our own scripts extrapolate the first in plane waves and k-points, interpolate them onto the crystal's denser bands, and add the coupling's effect.", "caveats": ["No parameter was fitted to measurement, but r²SCAN is G₀W₀'s usual start here because it came nearest to measured gaps in tests, which may have included this crystal."]}, "notes": ["G₀W₀ from r²SCAN, by the DFT code, on the structure that r²SCAN relaxed in the DFT code, with the screening's full dependence on frequency and without phonons. Each band edge is then moved as spin–orbit coupling moves it in r²SCAN."], "structure": {"cell": {"a": 5.781, "c": 7.102}, "sites": [["Ba", "1a", 0, 0, 0], ["Ba", "2d", "1/3", "2/3", 0.3363], ["Mg", "1b", 0, 0, 0.5], ["Ta", "2d", "1/3", "2/3", 0.823], ["O", "3e", 0.5, 0, 0], ["O", "6i", 0.1719, 0.8281, 0.6752]], "relaxed_in": "r²SCAN", "starting_structure": "a measured one from the Crystallography Open Database"}, "values": {"band_gap_by_G₀W₀_plus_r²SCAN's_shift_by_spin–orbit_coupling_in_eV": 5.35, "least_direct_gap_by_G₀W₀_plus_r²SCAN's_shift_by_spin–orbit_coupling_in_eV": 5.54, "excess_of_the_least_direct_gap_over_the_band_gap_by_G₀W₀_plus_r²SCAN's_shift_by_spin–orbit_coupling_in_eV": 0.2}, "notes_on_the_results": {"notes": ["Band gap in G₀W₀, with spin–orbit coupling: 5.35 eV, indirect, from A to Γ. The least direct gap is 5.54 eV, at Γ. Without the coupling the band gap is 5.43 eV. The steps and the error that follow are of that gap.", "In r²SCAN, G₀W₀'s two edge states lie 3.89 eV apart. With bare exact exchange in place of r²SCAN's exchange and correlation they would lie 13.7 eV apart, so screening takes back 8.3 eV. The quasiparticles' weights Z are 0.76 at the top and 0.82 at the bottom.", "Convergence: 36 k-points, with the screening and the empty bands cut off at 100 eV, give an unconverged 5.08 eV. Extrapolating the mesh, from 18 and 36 points, changes that by 0.00 eV. Extrapolating the basis, by runs with harder PAW files and cutoffs of up to 260 eV on a coarser mesh, and by a remainder that is fitted to higher cutoffs in small cells, changes it by +0.35 eV. The numerical error is about ±0.08 eV, mostly from the basis."], "on_the_method": {"caveats": ["The numerical error is about ±0.08 eV, mostly from the basis."], "uncertainty_of_the_calculation": {"band gap": "0.08 eV"}}}, "run_times": {"this_calculation": ["G₀W₀@r²SCAN quasiparticle energies with their ground state, 4 runs (15 atoms): from 56 s (2×2×2 k-mesh, 527 bands, 100 eV screening cutoff) to 9.3 min (2×2×2 k-mesh, 1,063 bands, 165 eV screening cutoff) on 4 vCPUs (AMD EPYC), summing to 15 min.", "G₀W₀@r²SCAN quasiparticle energies with their ground state, 2 runs (15 atoms): 97 s (36 k-points, 527 bands, 100 eV screening cutoff) and 19 min (2×2×2 k-mesh, 2,031 bands, 260 eV screening cutoff) on 16 vCPUs.", "r²SCAN single point with band energies (15 atoms, 4×4×4 k-mesh, bands at 7 k-points): 5 s on 4 vCPUs (AMD EPYC).", "r²SCAN+SOC single point with band energies (15 atoms, 4×4×4 k-mesh, with a search for the band edges over many further k-points): 2.5 min on 16 vCPUs (Intel Xeon).", "Together these used 7.1 vCPU-hours."]}}